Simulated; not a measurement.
{"formula": "BaIr2Si9", "space_group": "C2/c", "property": "electric field gradients and quadrupole couplings", "method": {"name": "r²SCAN", "program": "dft", "known_error": "These runs use's own PAW data, which differ from the ground state's."}, "notes": ["The gradients are for atoms at rest. Vzz is the tensor's principal value of largest size. A coupling is the size of eQVzz/h, for the isotope's tabulated quadrupole moment Q (Stone, IAEA, INDC(NDS)-0833, 2021). A site's number counts its element's sites in the structure's order.", "Spin–orbit coupling is left out, which can move the gradients at and beside Ir. In our tests it moved some heavy elements' by next to nothing, and Bi's in Bi₂Se₃ by over half.", "The remaining notes are on the crystal's structure and ground state.", "In an intermetallic compound, boride, carbide or silicide of a transition metal, the gap in r²SCAN can be too wide as well as too narrow."], "structure": {"cell": {"a": 6.244, "b": 21.378, "c": 6.245, "beta": 90.34}, "sites": [["Ba", "4e", 0, 0.1867, 0.25], ["Ir", "4e", 0, 0.5691, 0.25], ["Ir", "4e", 0, 0.932, 0.25], ["Si", "4e", 0, 0.7504, 0.25], ["Si", "8f", 0.0012, 0.3397, 0.9768], ["Si", "8f", 0.1278, 0.045, 0.1135], ["Si", "8f", 0.1288, 0.4556, 0.3873], ["Si", "8f", 0.2272, 0.1593, 0.7505]], "relaxed_in": "r²SCAN", "starting_structure": "a guess, made by putting other elements into another crystal's structure, and relaxing or resizing it with learned potentials"}, "values": {"sites": {"Ba": {"Vzz_1e21_V_per_m2": -0.37, "asymmetry": 0.1, "isotope": "137Ba", "quadrupole_coupling_size_MHz": 2.1, "highest_NQR_line_MHz": 1.05}, "Ir1": {"Vzz_1e21_V_per_m2": -7.43, "asymmetry": 0.49, "Vzz_axis": "at 66° to its shortest bond (to Si)", "isotope": "191Ir", "quadrupole_coupling_size_MHz": 147, "highest_NQR_line_MHz": 76.1}, "Ir2": {"Vzz_1e21_V_per_m2": -14.5, "asymmetry": 0.14, "Vzz_axis": "at 75° to its shortest bond (to Si)", "isotope": "191Ir", "quadrupole_coupling_size_MHz": 286, "highest_NQR_line_MHz": 143}, "Si1": {"Vzz_1e21_V_per_m2": 0.38, "asymmetry": 0.23}, "Si2": {"Vzz_1e21_V_per_m2": 1.7, "asymmetry": 0.32}, "Si3": {"Vzz_1e21_V_per_m2": 3.38, "asymmetry": 0.4}, "Si4": {"Vzz_1e21_V_per_m2": 3.77, "asymmetry": 0.46}, "Si5": {"Vzz_1e21_V_per_m2": 1.7, "asymmetry": 0.15}}}, "ground_state": {"method": "r²SCAN", "program": "dft", "energy_above_hull_meV_per_atom": 0, "magnetic_order": "none"}, "notes_on_the_results": {"notes": ["By Löwdin's projections in the DFT code, Ir1's d orbitals hold 8.06 electrons, and dxy + dx²−y² − (dxz + dyz)/2 − dz² is 0.00, with z along the axis of Vzz; Ir2's d orbitals hold 8.05 electrons, and dxy + dx²−y² − (dxz + dyz)/2 − dz² is −0.07, with z along the axis of Vzz. These counts move charge from anions to cations, so they compare only between sites with like neighbours, and to about 0.03 electron. A positive imbalance makes Vzz more positive, but uneven p orbitals, which aren't counted, often outweigh it.", "The gradient at Ir1 and Ir2 is less sure than the known error says."]}, "run_times": {"this_property": ["r²SCAN single point with electric field gradients (24 atoms, 96 k-points): 99 s on 4 vCPUs (Intel Xeon).", "r²SCAN single point (24 atoms, 96 k-points): 16 s on 16 vCPUs (AMD EPYC).", "Together these used 11 vCPU-minutes."]}}